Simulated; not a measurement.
{"formula": "MgPd4Au", "space_group": "Cmmm", "property": "plasma frequency and Fermi velocity", "method": {"name": "r²SCAN", "program": "The DFT code and BoltzTraP2 26.3.1", "known_error": "In our tests on 28 metals, its plasma frequencies missed the measured ones by 13% in the median and were mostly too high, most of all in the magnets Fe and FeSn, at 1.7 and 2.6 times the measured."}, "notes": ["BoltzTraP2 interpolated the bands from 2412 irreducible k-points. The sums over the Fermi surface are at 300 K, without spin–orbit coupling. The plasma frequency is Drude's, unscreened. All electrons are taken to have one mean free path λ, which isn't calculated. Correlations that make electrons heavier are left out."], "values": {"plasma_frequency_eV": 5.08, "rms_fermi_velocity_1e5_m_per_s": 5.21, "resistivity_times_mean_free_path_1e-16_ohm_m2": 11.4, "lowest_plasma_frequency_eV": 4.9, "highest_plasma_frequency_eV": 5.22, "resistivity_times_mean_free_path_along_best_axis_1e-16_ohm_m2": 10.3, "resistivity_times_mean_free_path_along_worst_axis_1e-16_ohm_m2": 12.3}, "structure": {"cell": {"a": 3.968, "b": 11.774, "c": 3.974}, "sites": [["Mg", "2a", 0, 0, 0], ["Pd", "4i", 0, 0.3331, 0], ["Pd", "4j", 0, 0.1677, 0.5], ["Au", "2c", 0.5, 0, 0.5]], "relaxed_in": "r²SCAN", "starting_structure": "a calculated one from the Alexandria database"}, "ground_state": {"method": "r²SCAN", "program": "dft", "energy_above_hull_meV_per_atom": 1, "magnetic_order": "none"}, "notes_on_the_results": {"notes": ["The plasma frequency is 5.22 eV along a, 5.13 along b and 4.90 along c, with a root mean square of 5.08. On their own k-mesh, these sums have 0.56 states per eV and atom at the Fermi level.", "The resistivity times λ is 10.3 × 10⁻¹⁶ Ω m² along a, 11.7 along c and 12.3 along b, with a harmonic mean of 11.4."]}, "run_times": {"this_property": ["r²SCAN single point with band energies, 4 runs (6 atoms, 480 k-points): from 17 s (bands at 149 k-points) to 26 s (bands at 320 k-points) on 4 vCPUs (AMD EPYC), summing to 91 s.", "r²SCAN single point with band energies, 4 runs (6 atoms, 480 k-points): from 8 s (bands at 342 k-points) to 16 s (bands at 909 k-points) on 16 vCPUs (AMD EPYC), summing to 52 s.", "BoltzTraP2, band interpolation and Boltzmann transport, 4 runs (6 atoms, 7 bands): from 11 s (149 irreducible k-points) to 40 s (2,412 irreducible k-points) on 4 vCPUs (AMD EPYC), summing to 77 s.", "Together these used 25 vCPU-minutes."]}}